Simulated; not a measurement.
{"formula": "GeSe", "space_group": "Pmmn", "property": "band gap under pressure", "method": {"name": "r²SCAN, from cells of slightly less and more volume with the shape and atoms relaxed, at 0 K", "program": "dft", "known_error": "In our tests of r²SCAN on nine mostly stiff crystals without moments, the gap's dE/d ln V was on average 1.0 eV from the measured one and its dE/dP 7 meV per GPa, though a soft crystal's error per GPa can be many times that."}, "caution": "Some of these results are doubtful; see the notes after them.", "structure": {"origin_choice": 2, "cell": {"a": 3.895, "b": 5.701, "c": 4.275}, "sites": [["Ge", "2a", 0.25, 0.25, 0.1815], ["Se", "2b", 0.25, 0.75, 0.2195]], "relaxed_in": "r²SCAN", "starting_structure": "a calculated one from the Alexandria database"}, "values": {"gap_slope_with_pressure_meV_per_GPa": null, "gap_slope_with_log_volume_eV": null, "least_direct_gap_slope_with_log_volume_eV": null, "hydrostatic_bulk_modulus_GPa": null}, "ground_state": {"method": "r²SCAN", "program": "dft", "energy_above_hull_meV_per_atom": 85, "band_gap_eV": 0.25, "magnetic_order": "none"}, "notes_on_the_results": {"notes": ["With 1% less and more volume (steps of 0.01 in ln V), and the shape and atoms relaxed, the pressure changes by +0.17 and −0.15 GPa, which is a bulk modulus of 16.2 GPa. Each 1% of volume changes a by −0.20%, b by 0.22% and c by 0.98%. Since layers, chains and molecules are too easily squeezed without dispersion forces, that modulus can't be trusted, and nor can a slope per GPa, so neither counts as a result.", "The r²SCAN gap changes by −25 meV when squeezed and by +34 meV when stretched. Those make no single slope. The squeezed side alone gives a dE/d ln V of 2.49 eV and the stretched side 3.40, and neither counts as a result.", "The least direct gap changes by −18 meV when squeezed and by +28 meV when stretched. Those make no single slope. The squeezed side alone gives a dE/d ln V of 1.81 eV and the stretched side 2.79, and neither counts as a result.", "The remaining notes are on the crystal's structure and ground state.", "Another structure of this formula, one from Alexandria in space group R-3m, lies 82 meV per atom below the crystal.", "Another structure of this formula, a measured one (COD 1528768) in space group Pnma, lies 49 meV per atom below the crystal.", "In r²SCAN, a gap as narrow as this crystal's is often half the real one, or less."]}, "run_times": {"this_property": ["r²SCAN relaxation in a fixed cell, 6 runs (4 atoms, 420 k-points): from 10 s (1 step) to 15 s (4 steps) on 4 vCPUs (AMD EPYC), summing to 75 s.", "r²SCAN single point with band energies, 3 runs (4 atoms, 240 k-points): from 9 s (bands at 251 k-points) to 11 s (bands at 235 k-points) on 4 vCPUs (AMD EPYC), summing to 29 s.", "Together these used 6.9 vCPU-minutes."]}}